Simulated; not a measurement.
{"formula": "YCoGa", "space_group": "Pnma", "property": "orbital make-up of the electronic states", "method": {"name": "r²SCAN, with Löwdin's projections of the states", "program": "our DFT code", "known_error": "In our tests on 61 crystals, our DFT code and VASP agreed within 0.05 eV on a centre and 1 point on a share nine times in ten, but another choice of orbitals often changes a share by 10 to 60% of itself, and typically moves a centre by 0.1 eV, or by 0.3 for an early metal's d and 0.7 for a metal's p."}, "notes": ["Our DFT code projects the states on free atoms' orbitals, made orthogonal by Löwdin's method, and our own script averages over energy, so counts and shares are approximate.", "A shell's centre is the mean energy of the middle 80% of its filled states, over all its element's atoms, and its marks are the means around their 10% and 90% points. Its count includes its share of the bonds, so a formally empty shell has one too.", "Energies are from the Fermi level, and states are counted down to −12 eV, or −17 for Y 4d, Ga 4s and Ga 4p. A shell may have gaps between its marks, so its centre is a mean and needn't be a level. Weight in a distant band can pull a mark far out, and the centre too.", "Densities of states are of both spins, and are converged to about 5%, except beside narrow peaks and in dips. Those at the Fermi level are averaged over about 0.1 eV, so beside a steep edge they take in its tail.", "The rest of the states lies in shells that aren't named, such as most elements' outer s, or in no orbital, as between the atoms. Most metals' empty p shells aren't projected on, so their neighbours' counts and shares take in part of that weight.", "The d shell of Y is wide enough to take in part of the neighbours' states, so its weight in the filled states and at the Fermi level can be too high.", "The remaining notes are on the crystal's structure and ground state.", "r²SCAN puts the magnetic metals Cr, Fe and Co too low in energy beside many of their compounds, so one that has been made can seem unstable, most of all where that element is among its competing phases.", "A non-collinear magnetic order, of which none was calculated, may be lower.", "r²SCAN can give a metal moments that are too large, or that the real one lacks, and can choose the wrong order."], "caution": "The crystal's structure or ground state is in some doubt; see the notes after the results.", "values": {"filled_shells": {"Y 4d": {"electrons_per_atom": 2.2, "centre_eV": -2.14, "lower_mark_eV": -6.0, "upper_mark_eV": -0.4}, "Co 3d": {"electrons_per_atom": 7.8, "centre_eV": -1.98, "lower_mark_eV": -3.2, "upper_mark_eV": -0.7}, "Ga 4s": {"electrons_per_atom": 1.2, "centre_eV": -6.7, "lower_mark_eV": -8.0, "upper_mark_eV": -3.5}, "Ga 4p": {"electrons_per_atom": 2.5, "centre_eV": -2.34, "lower_mark_eV": -4.4, "upper_mark_eV": -0.6}}, "states_at_the_fermi_level_per_eV_per_atom": 0.59, "mean_states_per_eV_per_atom_in_ranges_from_the_fermi_level": {"−1.5 to 0 eV": 1.04, "−0.3 to 0 eV": 0.64, "0 to 0.3 eV": 0.63, "0 to 1.5 eV": 0.57}, "shares_at_the_fermi_level_percent": {"Co 3d": 37, "Y 4d": 34, "Ga 4p": 21, "Ga 4s": 1, "the rest": 7}, "states_at_the_fermi_level_per_eV_per_atom_of_its_element": {"Y 4d": 0.6, "Co 3d": 0.66, "Ga 4s": 0.026, "Ga 4p": 0.37}}, "structure": {"cell": {"a": 7.214, "b": 4.419, "c": 6.848}, "sites": [["Y", "4c", 0.0207, 0.25, 0.1954], ["Co", "4c", 0.3447, 0.25, 0.9284], ["Ga", "4c", 0.1937, 0.25, 0.6041]], "relaxed_in": "r²SCAN", "starting_structure": "a calculated one from the Materials Project"}, "ground_state": {"method": "r²SCAN", "program": "our DFT code", "energy_above_hull_meV_per_atom": 52, "magnetic_order": "antiferromagnetic"}, "notes_on_the_results": {"notes": ["Within 1.5 eV of the Fermi level the density of states, per eV and atom and averaged over about 0.1 eV, is highest (1.69) at −1.00 eV. Within 1.5 eV of the Fermi level it is lowest (0.27) at +1.00 eV.", "The remaining notes are on the crystal's structure and ground state.", "Learned potentials relaxed some other structures of this formula and put them higher, and DFT didn't calculate them, so one may still be lower."]}, "run_times": {"this_property": ["Our DFT code, r²SCAN single point with density of states (12 atoms, 200 k-points, 1,350-point k-mesh for the density of states, spin-polarised): 1.7 min on 16 vCPUs (AMD EPYC)."]}}